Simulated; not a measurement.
{"formula": "TaRh2", "space_group": "C2/m", "property": "Bader charges", "method": {"name": "r²SCAN, with Bader's analysis of the density", "program": "our DFT code", "known_error": "In our tests on over 100 crystals, our DFT code's and VASP's mean charges of an element differed by 0.01 e in the median, and by about 0.3 e at most, in perchlorates, where our DFT code's match a calculation with all the electrons."}, "notes": ["Sites are numbered by element in the order of the structure's list, and are given only where an element's atoms differ by 0.05 e or more.", "A Bader charge is not an oxidation state: in a salt it's usually smaller, and in an alloy it also counts how the atoms share the space.", "Our own script averages the atoms' charges, and gives any maximum of the density on a bond between two like atoms of a non-metal or metalloid to those atoms.", "Electrons between the atoms, as in an electride, count as an atom's unless the density has a maximum there.", "The values leave out spin–orbit coupling."], "caution": "The crystal's structure or ground state is in some doubt; see the notes after the results.", "values": {"mean_charges_e": {"Ta": 1.5, "Rh": -0.75}, "charges_of_unlike_sites_e": {"Rh1": -0.73, "Rh2": -0.6, "Rh3": -0.83}, "mean_basin_volumes_Å3": {"Ta": 12.7, "Rh": 16.2}}, "structure": {"cell": {"a": 8.639, "b": 3.939, "c": 5.462, "beta": 104.47}, "sites": [["Ta", "4i", 0.3526, 0, 0.1984], ["Rh", "2a", 0, 0, 0], ["Rh", "2c", 0, 0, 0.5], ["Rh", "4i", 0.3261, 0, 0.6902]], "relaxed_in": "r²SCAN", "starting_structure": "a calculated one from the Alexandria database"}, "ground_state": {"method": "r²SCAN", "program": "our DFT code", "energy_above_hull_meV_per_atom": 29, "magnetic_order": "none"}, "notes_on_the_results": {"notes": ["The remaining notes are on the crystal's structure and ground state.", "The crystal lies 29 meV per atom above another structure of this formula, one from our own calculations in space group I4_1/amd.", "Another structure of this formula, one from the Materials Project in space group Pnma, lies 14 meV per atom below the crystal."]}, "run_times": {"this_property": ["Our DFT code, r²SCAN single point with Bader charges (6 atoms, 972 k-points): 39 s on 4 vCPUs (Intel Xeon)."]}}